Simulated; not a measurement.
{"formula": "Ba3B6O11F2", "space_group": "P2_1", "property": "band gap under pressure", "method": {"name": "r²SCAN, from cells of slightly less and more volume with the shape and atoms relaxed, at 0 K", "program": "dft", "known_error": "In our tests of r²SCAN on nine mostly stiff crystals without moments, the gap's dE/d ln V was on average 1.0 eV from the measured one and its dE/dP 7 meV per GPa, though a soft crystal's error per GPa can be many times that."}, "notes": ["The remaining notes are on the crystal's structure and ground state.", "The gap in r²SCAN is typically 20 to 30% too narrow, by our tests."], "values": {"gap_slope_with_pressure_meV_per_GPa": 71.3, "gap_slope_with_log_volume_eV": -6.42, "least_direct_gap_slope_with_log_volume_eV": -6.42, "hydrostatic_bulk_modulus_GPa": 90.0}, "structure": {"cell": {"a": 6.571, "b": 8.521, "c": 9.696, "beta": 101.27}, "sites": [["Ba", "2a", 0.0054, 0, 0.2398], ["Ba", "2a", 0.4363, 0.1537, 0.9649], ["Ba", "2a", 0.4383, 0.6465, 0.4578], ["B", "2a", 0.0052, 0.3202, 0.4524], ["B", "2a", 0.0791, 0.6274, 0.1358], ["B", "2a", 0.0821, 0.8528, 0.9338], ["B", "2a", 0.0916, 0.0959, 0.6349], ["B", "2a", 0.289, 0.3818, 0.2026], ["B", "2a", 0.3091, 0.8596, 0.7335], ["O", "2a", 0.0067, 0.6761, 0.2648], ["O", "2a", 0.0538, 0.4765, 0.4483], ["O", "2a", 0.0578, 0.022, 0.9584], ["O", "2a", 0.1164, 0.2917, 0.1582], ["O", "2a", 0.1214, 0.773, 0.0692], ["O", "2a", 0.1415, 0.2207, 0.535], ["O", "2a", 0.1765, 0.7612, 0.6237], ["O", "2a", 0.2618, 0.8214, 0.8687], ["O", "2a", 0.2841, 0.5414, 0.1864], ["O", "2a", 0.2876, 0.0241, 0.6958], ["O", "2a", 0.4704, 0.307, 0.2637], ["F", "2a", 0.3583, 0.4359, 0.8874], ["F", "2a", 0.3675, 0.933, 0.3863]], "relaxed_in": "r²SCAN", "starting_structure": "a measured one from the Crystallography Open Database"}, "ground_state": {"method": "r²SCAN", "program": "dft", "energy_above_hull_meV_per_atom": 0, "band_gap_eV": 5.94, "magnetic_order": "none"}, "notes_on_the_results": {"notes": ["With 2% less and more volume (steps of 0.02 in ln V), and the shape and atoms relaxed, the pressure changes by +1.89 and −1.71 GPa, which is a bulk modulus of 90.0 GPa. Each 1% of volume changes a by 0.35%, b by 0.19% and c by 0.50%, and the angles too.", "The r²SCAN gap changes by +127 meV when squeezed and by −130 meV when stretched, so dE/d ln V is −6.42 eV and dE/dP is 71.3 meV per GPa.", "The gap stays direct, so the least direct gap has nearly the same slope."]}, "run_times": {"this_property": ["r²SCAN relaxation in a fixed cell, 7 runs (44 atoms, 72 k-points): from 70 s (4 steps) to 2.0 min (7 steps) on 16 vCPUs (AMD EPYC), summing to 12 min.", "r²SCAN single point with band energies, 3 runs (44 atoms, 24 k-points, bands at 47 k-points): 41 to 47 s each on 16 vCPUs (AMD EPYC), summing to 2.2 min.", "Together these used 3.7 vCPU-hours."]}}